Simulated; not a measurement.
{"material": "amorphous SiO₂/largely crystalline HfO₂ with an oxide layer of 50% V and 50% Y", "family": "dipole layers between amorphous silica and largely crystalline hafnia", "design": {"dopant": "V", "codopant": "Y", "share": 50}, "added_cations_1e14_per_cm2": {"V": 3.63, "Y": 3.63}, "method": "Learned potentials made this structure. NEP89 quenched the two films, and PET-MAD relaxed them, and then, with every mass set to 25 u, melted the middle of the stack at 5000 K, held it at 3200 K for 4.5 ps, cooled it to 1400 K in 9 ps and then to 100 K, and relaxed it. r²SCAN at 500 eV (PAW, Γ point, dipole correction) then relaxed it for up to 12 steps, towards 0.12 eV/Å. Atoms tagged 0 stayed where the potentials put them, and those tagged 2 moved as one body. The undoped stacks' and crystalline oxides' values were calculated beforehand in the DFT code, with the same PAW files. A threshold shift is the vacuum step of a blank, which is the same stack with a layer of HfO₂, less this stack's.", "check_against_measurements": "This method missed its check: for six elements, differences between mean shifts were 0.32 V off, where 0.25 was allowed and predicting no change gives 0.44. That supports a large change's direction, and not its size. The other quantities are unchecked. No measured shift was compared for V. Measured with Y alone, in other stacks: −0.14 V for 0.1 nm of its oxide, and −0.22 V for 0.7 nm (Zheng et al., IEEE Transactions on Electron Devices, 2022).", "limits": "There is no silicon channel, gate metal or fixed charge, and the layer was put at the interface by hand. The potentials have no explicit long-range electrostatics. PET-MAD's energies favour large dipoles more than r²SCAN's do, so it probably exaggerates differences between layers. The slab's free faces can set its gap. The melt's height is fixed by an assumed volume for each oxide, which the added thickness mostly repeats.", "note": "This is one small glass. Its step scatters from glass to glass by 0.6 to 1.2 V, depending on the layer, so only the mean of many is a prediction. A state's shares are as the DFT code divides it among the atoms, and another division would give other shares.", "zero_of_the_shifts": "The blank only adds HfO₂ to HfO₂, which should shift nothing, yet its vacuum step lies 0.26 ± 0.05 V from that of the stack with no layer, for an unknown cause. So the zero of these shifts is unsure by about that much, and those from the blank were mostly more negative than the measured ones. This layer's mean shift is negative from the blank and positive from the stack with no layer, so the calculation doesn't show which way it moves a threshold.", "threshold_shift_of_all_cells_V": {"mean": -0.261, "standard_error": 0.068, "cells": 127, "mean_from_the_stack_with_no_layer": 0.007}, "r2SCAN": {"vacuum_step_hafnia_less_silica_eV": -1.181, "slab_gap_eV": 2.408, "highest_filled_state_shares": {"Si": 0.0, "O": 0.95, "Hf": 0.04, "Y": 0.01, "V": 0.0}, "lowest_empty_state_shares": {"Si": 0.0, "O": 0.26, "Hf": 0.01, "Y": 0.02, "V": 0.71}, "threshold_shift_V": -0.327, "largest_force_left_eV_per_angstrom": 0.113, "dopants": {"V": {"effective_coordination_number": 3.87, "oxygen_bond_angstrom": 1.724, "share_of_its_oxygens_on_Si": 0.12, "share_of_its_oxygens_on_Hf": 0.38}, "Y": {"effective_coordination_number": 4.78, "oxygen_bond_angstrom": 2.255, "share_of_its_oxygens_on_Si": 0.25, "share_of_its_oxygens_on_Hf": 0.45}}, "Si_O_Si_bridges": 45, "oxygens_on_one_Si": 6, "O_O_bonds": 0}, "structure_from_the_learned_potentials": {"cell_angstrom": [10.5, 10.5, 30.0], "elements": "Si O O O O O O Si O Si O O Si O Si Si O O O O O O O Si O Si Si Si O Si O O Si O Si O O O Si Si O O O O O O Si Si O O O O O O Si Si O O O O O Si Si O O O O Si O Si O Si O Hf Hf O Hf Hf Hf O O Hf Hf O O Hf Hf O Hf O O O O O O O Hf O Hf Hf O O O Hf O O O O O O Hf O O Hf O O O Hf O O O Hf O O O Hf O Hf O O O O O O O Hf Hf O Hf Hf O O O O Y O O O O V O O O O Y O O Y O O V O O O V V O Y", "tags": "000101010101000101100110101010011100000101101001111000110010110010111110122221212221221211212122211112212211221111111222222112211121212112212111111111111111111111111111", "positions_angstrom": [[4.192, 7.309, 6.43], [10.113, 2.678, 7.106], [5.676, 0.878, 5.308], [3.729, 3.035, 10.453], [7.445, 2.252, 6.813], [3.946, 7.582, 12.252], [2.158, 2.069, 6.584], [3.965, 9.049, 11.438], [2.629, 6.923, 6.202], [1.716, 2.008, 12.803], [1.363, 6.406, 8.53], [2.271, 6.046, 10.996], [7.486, 5.762, 8.764], [6.693, 7.176, 8.651], [5.198, 10.013, 6.127], [8.593, 0.262, 9.969], [8.448, 8.192, 6.563], [7.672, 5.254, 10.259], [8.429, 6.824, 12.269], [10.499, 6.681, 6.163], [5.989, 3.708, 5.44], [7.31, 0.457, 10.975], [0.617, 8.081, 10.246], [3.377, 1.341, 7.38], [8.954, 10.165, 14.969], [1.363, 6.176, 6.903], [8.102, 0.892, 14.371], [5.959, 2.256, 6.19], [2.335, 9.473, 11.558], [1.162, 3.162, 7.266], [6.44, 9.789, 7.148], [8.925, 1.853, 13.362], [0.994, 6.516, 10.086], [0.154, 8.766, 12.834], [8.837, 1.728, 7.41], [5.156, 6.067, 6.07], [8.263, 9.516, 8.966], [6.666, 4.734, 7.81], [5.213, 7.354, 9.268], [9.597, 3.334, 13.379], [4.788, 8.552, 5.524], [5.676, 2.322, 12.101], [4.791, 6.101, 10.172], [4.737, 2.256, 7.29], [9.991, 10.364, 10.78], [1.644, 3.34, 8.821], [6.424, 5.077, 6.216], [6.149, 0.754, 12.082], [4.801, 10.331, 11.992], [3.23, 2.562, 13.024], [0.683, 3.206, 13.218], [8.926, 6.031, 8.081], [8.643, 1.626, 9.018], [3.774, 10.405, 6.796], [4.283, 3.193, 11.981], [8.82, 5.558, 11.384], [4.245, 7.67, 8.027], [7.83, 5.786, 5.715], [4.853, 8.698, 10.134], [1.404, 4.589, 6.579], [9.218, 4.031, 14.824], [0.58, 9.241, 11.352], [8.938, 6.659, 6.57], [8.978, 0.225, 6.798], [1.475, 0.695, 13.661], [2.813, 1.052, 8.877], [10.247, 5.654, 10.604], [2.396, 2.312, 9.86], [1.542, 1.834, 11.151], [3.816, 6.106, 11.476], [4.33, 4.806, 12.302], [8.029, 9.513, 7.356], [2.584, 4.322, 19.032], [9.569, 1.532, 24.266], [4.321, 9.365, 23.164], [0.822, 7.926, 24.689], [6.07, 1.53, 24.266], [0.947, 2.966, 18.894], [9.569, 6.781, 24.264], [4.322, 9.643, 20.959], [2.571, 8.249, 22.872], [7.819, 9.368, 23.168], [2.57, 6.778, 24.262], [4.31, 4.398, 21.046], [0.816, 5.486, 24.631], [0.82, 4.115, 23.163], [9.676, 5.601, 20.541], [7.815, 5.488, 24.638], [2.571, 0.507, 20.533], [4.266, 6.909, 20.581], [7.821, 2.68, 24.692], [9.562, 9.604, 19.076], [6.07, 3.001, 22.876], [2.577, 9.552, 19.092], [7.821, 7.93, 24.692], [4.319, 7.927, 24.69], [7.818, 4.118, 23.166], [2.78, 1.822, 18.966], [7.82, 8.277, 19.307], [6.062, 0.515, 20.573], [6.13, 9.544, 19.13], [2.57, 2.998, 22.871], [4.318, 2.677, 24.69], [4.375, 8.414, 19.204], [7.815, 0.239, 24.64], [9.558, 0.279, 22.681], [0.81, 9.652, 21.017], [9.659, 4.056, 19.227], [0.822, 2.677, 24.69], [2.565, 0.274, 22.68], [2.539, 5.683, 20.541], [6.47, 4.478, 15.228], [6.144, 7.033, 18.878], [4.306, 3.053, 19.487], [7.875, 6.864, 20.718], [7.752, 4.393, 20.959], [0.738, 5.868, 17.052], [0.82, 9.365, 23.164], [9.568, 8.253, 22.877], [6.065, 0.278, 22.68], [0.816, 0.236, 24.633], [4.32, 4.116, 23.163], [2.566, 5.524, 22.679], [7.748, 1.725, 20.939], [5.98, 1.93, 19.039], [6.07, 6.778, 24.265], [6.064, 5.527, 22.678], [6.063, 5.764, 20.541], [7.834, 9.622, 21.004], [8.818, 1.512, 18.742], [4.32, 0.236, 24.636], [4.646, 8.103, 17.105], [6.071, 8.252, 22.877], [0.519, 1.97, 17.288], [9.557, 5.528, 22.679], [7.704, 3.112, 19.318], [9.406, 0.556, 20.56], [9.569, 3.003, 22.877], [2.57, 1.529, 24.263], [0.841, 8.416, 19.387], [4.319, 5.485, 24.635], [9.752, 6.984, 18.943], [5.899, 4.451, 18.987], [0.883, 4.418, 21.058], [9.636, 0.412, 17.092], [7.906, 4.168, 17.342], [0.923, 6.928, 20.756], [6.431, 7.664, 15.076], [0.683, 1.609, 20.383], [7.791, 3.648, 15.769], [8.893, 4.184, 12.233], [6.859, 0.3, 13.499], [6.233, 10.196, 16.216], [0.293, 8.676, 17.133], [8.468, 8.126, 13.919], [4.108, 9.469, 14.625], [9.671, 7.004, 15.272], [5.881, 6.12, 16.82], [7.782, 1.844, 15.692], [3.72, 5.479, 16.653], [9.856, 7.259, 16.925], [2.25, 7.545, 15.644], [4.314, 1.662, 20.954], [2.511, 7.112, 18.641], [2.372, 6.474, 16.907], [5.351, 8.964, 15.688], [8.198, 7.778, 17.246], [2.05, 9.202, 14.064]]}, "structure_after_r2SCAN": {"cell_angstrom": [10.5, 10.5, 30.0], "elements": "Si O O O O O O Si O Si O O Si O Si Si O O O O O O O Si O Si Si Si O Si O O Si O Si O O O Si Si O O O O O O Si Si O O O O O O Si Si O O O O O Si Si O O O O Si O Si O Si O Hf Hf O Hf Hf Hf O O Hf Hf O O Hf Hf O Hf O O O O O O O Hf O Hf Hf O O O Hf O O O O O O Hf O O Hf O O O Hf O O O Hf O O O Hf O Hf O O O O O O O Hf Hf O Hf Hf O O O O Y O O O O V O O O O Y O O Y O O V O O O V V O Y", "tags": "000101010101000101100110101010011100000101101001111000110010110010111110122221212221221211212122211112212211221111111222222112211121212112212111111111111111111111111111", "positions_angstrom": [[4.192, 7.309, 6.43], [10.113, 2.678, 7.106], [5.676, 0.878, 5.308], [3.742, 3.07, 10.419], [7.445, 2.252, 6.813], [3.996, 7.609, 12.247], [2.158, 2.069, 6.584], [4.017, 9.081, 11.445], [2.629, 6.923, 6.202], [1.765, 2.081, 12.785], [1.363, 6.406, 8.53], [2.294, 6.08, 11.003], [7.486, 5.762, 8.764], [6.693, 7.176, 8.651], [5.198, 10.013, 6.127], [8.625, 0.266, 9.953], [8.448, 8.192, 6.563], [7.687, 5.267, 10.26], [8.422, 6.964, 12.174], [10.499, 6.681, 6.163], [5.989, 3.708, 5.44], [7.367, 0.464, 10.974], [0.704, 8.134, 10.227], [3.377, 1.341, 7.38], [9.006, 10.296, 14.896], [1.363, 6.176, 6.903], [8.161, 1.036, 14.311], [5.959, 2.256, 6.19], [2.396, 9.535, 11.558], [1.162, 3.162, 7.266], [6.44, 9.789, 7.148], [9.015, 1.975, 13.308], [1.028, 6.557, 10.086], [0.211, 8.858, 12.8], [8.837, 1.728, 7.41], [5.156, 6.067, 6.07], [8.263, 9.516, 8.966], [6.666, 4.734, 7.81], [5.213, 7.354, 9.268], [9.698, 3.451, 13.352], [4.788, 8.552, 5.524], [5.724, 2.381, 12.011], [4.794, 6.104, 10.165], [4.737, 2.256, 7.29], [10.046, 10.396, 10.722], [1.644, 3.34, 8.821], [6.424, 5.077, 6.216], [6.194, 0.818, 12.041], [4.877, 10.364, 11.955], [3.299, 2.574, 12.986], [0.776, 3.332, 13.131], [8.926, 6.031, 8.081], [8.643, 1.626, 9.018], [3.774, 10.405, 6.796], [4.325, 3.23, 11.934], [8.83, 5.652, 11.362], [4.245, 7.67, 8.027], [7.83, 5.786, 5.715], [4.872, 8.705, 10.126], [1.404, 4.589, 6.579], [9.397, 4.12, 14.826], [0.654, 9.303, 11.316], [8.938, 6.659, 6.57], [8.978, 0.225, 6.798], [1.468, 0.818, 13.696], [2.813, 1.052, 8.877], [10.261, 5.733, 10.602], [2.414, 2.325, 9.848], [1.581, 1.842, 11.148], [3.838, 6.139, 11.48], [4.35, 4.832, 12.294], [8.029, 9.513, 7.356], [2.677, 4.475, 18.87], [9.662, 1.686, 24.109], [4.414, 9.519, 23.008], [0.916, 8.08, 24.532], [6.163, 1.684, 24.109], [1.054, 3.116, 18.755], [9.662, 6.935, 24.108], [4.413, 9.788, 20.798], [2.664, 8.403, 22.715], [7.912, 9.522, 23.011], [2.664, 6.932, 24.105], [4.398, 4.534, 20.885], [0.91, 5.64, 24.474], [0.913, 4.269, 23.006], [9.773, 5.732, 20.384], [7.908, 5.642, 24.481], [2.656, 0.646, 20.373], [4.354, 7.05, 20.445], [7.914, 2.834, 24.535], [9.654, 9.712, 18.914], [6.164, 3.155, 22.72], [2.66, 9.69, 18.937], [7.914, 8.084, 24.536], [4.413, 8.081, 24.534], [7.912, 4.272, 23.009], [2.868, 1.962, 18.819], [7.904, 8.405, 19.144], [6.155, 0.65, 20.419], [6.225, 9.677, 18.98], [2.663, 3.152, 22.714], [4.411, 2.831, 24.534], [4.467, 8.547, 19.067], [7.908, 0.393, 24.484], [9.651, 0.433, 22.524], [0.892, 9.793, 20.853], [9.748, 4.168, 19.098], [0.916, 2.831, 24.533], [2.659, 0.428, 22.523], [2.634, 5.823, 20.395], [6.654, 4.696, 15.07], [6.212, 7.175, 18.75], [4.405, 3.187, 19.328], [7.982, 7.0, 20.54], [7.846, 4.54, 20.815], [0.862, 5.951, 16.916], [0.914, 9.519, 23.007], [9.662, 8.407, 22.72], [6.158, 0.432, 22.524], [0.91, 0.39, 24.476], [4.413, 4.27, 23.006], [2.66, 5.678, 22.522], [7.852, 1.87, 20.808], [6.08, 2.052, 18.897], [6.164, 6.932, 24.108], [6.157, 5.681, 22.522], [6.15, 5.894, 20.388], [7.929, 9.762, 20.84], [8.889, 1.62, 18.601], [4.414, 0.39, 24.479], [4.737, 8.26, 16.961], [6.164, 8.405, 22.72], [0.618, 2.112, 17.155], [9.651, 5.682, 22.523], [7.8, 3.234, 19.204], [9.502, 0.679, 20.406], [9.663, 3.156, 22.72], [2.663, 1.683, 24.106], [0.936, 8.539, 19.234], [4.413, 5.639, 24.478], [9.892, 7.077, 18.775], [6.002, 4.576, 18.856], [0.989, 4.552, 20.89], [9.749, 0.552, 16.963], [7.983, 4.368, 17.246], [1.019, 7.074, 20.621], [6.495, 7.89, 14.918], [0.773, 1.744, 20.23], [7.907, 3.811, 15.689], [8.926, 4.331, 12.28], [6.901, 0.454, 13.472], [6.236, 10.387, 16.102], [0.369, 8.784, 16.941], [8.524, 8.253, 13.823], [4.108, 9.641, 14.513], [9.758, 7.081, 15.127], [6.055, 6.322, 16.656], [7.847, 2.013, 15.611], [3.904, 5.606, 16.562], [9.976, 7.328, 16.777], [2.392, 7.623, 15.552], [4.404, 1.803, 20.794], [2.607, 7.241, 18.505], [2.512, 6.542, 16.804], [5.382, 9.147, 15.552], [8.272, 7.78, 17.108], [2.029, 9.32, 14.094]]}, "run_times": ["melt and quench of 2 cells with the learned potential PET-MAD, 64 runs (168 atoms): 2,280 to 5,525 s each on 4 vCPUs (AMD EPYC, Intel Xeon).", "r²SCAN relaxation, 128 runs (168 atoms): 89 to 735 s each on 16 vCPUs (AMD EPYC, Intel Xeon).", "HSE06 single point, 4 runs (168 atoms): 454 to 712 s each on 16 vCPUs (AMD EPYC)."]}